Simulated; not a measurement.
{"formula": "BN", "space_group": "F-43m", "property": "the elastic constants, and the bulk, shear and Young's moduli", "method": {"name": "small strains, starting from the crystal as relaxed in SCAN", "program": "VASP 6.6.1", "run_in": "SCAN", "as_run": ["VASP strained the relaxed crystal, in SCAN."], "in_general": "The cell is strained slightly along each independent direction, its atoms are relaxed, and the elastic constants are read from the stresses, in the ground state's own method and magnetic order. The moduli are Hill's means for a dense polycrystal at 0 K. They say how a perfect crystal gives at first, and nothing of when it yields or breaks. Our DFT code, VASP or ABINIT gives the forces and stresses, and our own scripts fit the constants to them. Outside our DFT code they also relax the atoms, and they correct VASP's stress for its cutoff."}, "notes": ["VASP strained the relaxed crystal, in SCAN."], "values": {"bulk_modulus_in_GPa": 392, "shear_modulus_in_GPa": 407, "Young's_modulus_in_GPa": 907}, "structure": {"cell": {"a": 3.605}, "sites": [["B", "4a", 0, 0, 0], ["N", "4c", 0.25, 0.25, 0.25]], "relaxed_in": "SCAN", "starting_structure": "a measured one from the Crystallography Open Database"}, "notes_on_the_results": {"notes": ["Elastic constants in GPa (atoms relaxed under strains of about 1%): C₁₁ = 830, C₁₂ = 173, C₄₄ = 470.", "A polycrystal, by Hill's mean: bulk modulus 392 GPa, shear modulus 407 GPa, Young's modulus 907 GPa, Poisson's ratio 0.11."]}, "run_times": {"this_calculation": ["The learned potential PET-OMat, finite-difference Hessian to precondition DFT's relaxation, 2 runs (2 atoms): 10 s each on 4 vCPUs (AMD EPYC).", "VASP, SCAN relaxation in a fixed cell for the elastic constants, 2 runs (2 atoms, 11×11×11 k-mesh, 2 steps): 49 to 51 s each on 4 vCPUs (AMD EPYC).", "Together these used 8.0 vCPU-minutes."]}}